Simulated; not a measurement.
{"formula": "BaZnSiO4", "space_group": "P6_3", "property": "second-order optical susceptibility", "method": {"name": "r²SCAN perturbation theory to third order, for the electrons at low frequency with the ions held", "program": "The DFT code, with our own scripts for the figures over directions", "known_error": "In our tests on 17 crystals with gaps over 1.5 eV in r²SCAN, a main entry was typically 15% from the one measured with infrared light and at worst 3 times it, in NaNO₂, and small entries were far rougher."}, "notes": ["The response has local fields but no excitons, and keeps r²SCAN's own gap, which is about 4.3 eV on its k-mesh, though a mesh can miss the band edges.", "d is half of χ⁽²⁾, in Voigt's notation with x along a and z along c. Symmetry, and Kleinman's at low frequency, gives the entries that aren't listed, and all change sign in the inverted crystal.", "A powder's d is Kurtz and Perry's root mean square over orientations, which ignores phase matching. The largest d is a size, without its sign.", "Miller's ratio is the powder's d over the cube of the mean linear susceptibility.", "r²SCAN can make the gap of an oxide of Zn far too narrow and the electrons' response too large, as in our tests it made ZnO's d₃₃ three times what Zu et al. (arXiv:2304.14532) measured.", "The remaining notes are on the crystal's structure and ground state.", "The gap in r²SCAN is typically 20 to 30% too narrow, by our tests."], "caution": "Some of these results are doubtful; see the notes after them.", "structure": {"cell": {"a": 9.097, "c": 8.727}, "sites": [["Ba", "2a", 0, 0, 0], ["Ba", "2b", "1/3", "2/3", 0.0291], ["Ba", "2b", "1/3", "2/3", 0.5301], ["Zn", "6c", 0.0107, 0.3299, 0.2171], ["Si", "6c", 0.0119, 0.3399, 0.8185], ["O", "6c", 0.0657, 0.3486, 0.9979], ["O", "6c", 0.0882, 0.2344, 0.7297], ["O", "6c", 0.0957, 0.5349, 0.757], ["O", "6c", 0.1945, 0.7616, 0.3009]], "relaxed_in": "r²SCAN", "starting_structure": "a calculated one from the Materials Project"}, "values": {"powder_d_pm_per_V": 0.47, "largest_d_with_pump_and_harmonic_polarised_alike_pm_per_V": 0.75, "light_polarised_for_that_d": "along c", "d_pm_per_V": {"d33": 0.75, "d31": -0.47}, "refractive_indices_for_light_polarised": {"across c": 1.741, "along c": 1.725}, "miller_ratio_pm_per_V": 0.058}, "ground_state": {"method": "r²SCAN", "program": "dft", "energy_above_hull_meV_per_atom": 10, "magnetic_order": "none"}, "notes_on_the_results": {"notes": ["A polar vibration, at 17 cm⁻¹, is too near zero to tell whether the crystal would distort."]}, "run_times": {"this_property": ["r²SCAN DFPT Raman tensors and χ⁽²⁾ with their ground state (42 atoms, 2×2×2 k-mesh, 3×3×3 k-mesh for the density and further k-points of its own for the field's response): 3.6 min on 16 vCPUs (AMD EPYC)."]}}